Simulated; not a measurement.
{"formula": "Ag2HgGeSeS3", "space_group": "Cm", "property": "large polarons", "method": {"name": "r²SCAN, by Fröhlich's model and Feynman's solution of it, from the band masses, the Born charges and the vibrations at Γ", "program": "dft", "known_error": "In our tests on six simple semiconductors and halides, the electrons' coupling lay within 20% of the value that follows from measurements in five (listed by Devreese, arXiv:cond-mat/0004497) and was half of it in CuCl (whose measured phonon we took from memory), and holes, edges of d or f bands and compounds of Pb, Bi or Po weren't tested."}, "notes": ["Spin–orbit coupling is left out. Where the edge is made of the p, d or f levels of Hg or Se, it can change a mass severalfold, and the other values change with the mass.", "Masses are in electron masses, at the polar phonons' energy from each band edge, and α is the Fröhlich coupling. The model leaves out short-range forces, which can trap a carrier whatever its α.", "Here k is in the reciprocal vectors of the cell that is given.", "The remaining notes are on the crystal's structure and ground state.", "The ground state's two gaps alone don't show whether spin–orbit coupling has inverted the bands.", "r²SCAN puts Cu's and Ag's filled d levels too high, so such a compound's gap is typically 0.6 to 1.1 eV too narrow, and can close."], "caution": "Some of these results are doubtful; see the notes after them.", "structure": {"cell": {"a": 8.126, "b": 7.98, "c": 7.122, "beta": 124.19}, "sites": [["Ag", "4b", 0, 0.2254, 0], ["Hg", "2a", 0.4699, 0, 0.4894], ["Ge", "2a", 0.9721, 0, 0.4809], ["Se", "2a", 0.3249, 0, 0.7403], ["S", "2a", 0.858, 0, 0.7019], ["S", "4b", 0.3693, 0.2762, 0.2513]], "relaxed_in": "r²SCAN", "starting_structure": "a calculated one from the Open Quantum Materials Database"}, "values": {"electron_frohlich_coupling": null, "electron_polaron_binding_meV": null, "electron_polaron_mass_m_e": null, "hole_frohlich_coupling": null, "hole_polaron_binding_meV": null, "hole_polaron_mass_m_e": null, "mean_longitudinal_polar_phonon_meV": null}, "ground_state": {"method": "r²SCAN", "program": "dft", "energy_above_hull_meV_per_atom": 14, "magnetic_order": "none"}, "notes_on_the_results": {"notes": ["A polar vibration is so soft that the coupling depends on small errors in the forces. The lowest polar one lies at 19 cm⁻¹, and its kinetic energy is 47% Hg and 41% Ag. Adding (2.5 meV)² to the square of each vibration's energy changes the coupling by more than our limit of 8%.", "ε∞ is 8.53 and ε₀ is 14.8, and 1/ε∞ − 1/ε₀, as a mean over directions, is 0.0489. The longitudinal polar modes that screen most lie between 3 and 46 meV. One mean stands for them only roughly. Of all this, only ε∞ counts as a value.", "Electrons, at Γ: the conductivity mass is 0.096, and α uses ⟨√m⟩² = 0.096. Summed over the polar modes, α is 0.48, and with a mean phonon of 17 meV the length √(ħ/2mω) is 48.4 Å. The polaron is bound by 8.1 meV, and its mass is 0.10. None of these numbers for the electrons counts as a value, since they rest on that soft vibration.", "Holes, at Γ: the conductivity mass is 0.43, and α uses ⟨√m⟩² = 0.57. Summed over the polar modes, α is 1.14, and with a mean phonon of 17 meV the length √(ħ/2mω) is 19.8 Å. The polaron is bound by 19.5 meV, and its mass is 0.72. With the band's anisotropy, the coupling is taken to add to the polaron's mass as α = 2.58 would in a round band. By direction and band, the masses run from about 0.10 to 5.4 or more, so one mass stands for them only roughly. None of these numbers for the holes counts as a value, since they rest on that soft vibration, and since in r²SCAN another valley at a point near k = (0.89, 0, −0.25), or a flat stretch of the band, lies within 0.05 eV of their edge, and the model leaves that out.", "The lowest vibration at Γ, at 19 cm⁻¹, is too near zero to tell whether the crystal would distort.", "With so narrow a calculated gap, ε∞ and a light band's mass can be far off, and the polarons' values with them."]}, "run_times": {"this_property": ["r²SCAN DFPT Γ-point phonons, permittivity and Born charges with their ground state (8 atoms, 200 k-points, 1,680-point non-uniform k-mesh for the field's response in a reduced basis): 34 min on 16 vCPUs (AMD EPYC).", "r²SCAN single point with band energies, 3 runs (8 atoms, 128 k-points): from 22 s (bands at 30 k-points) to 34 s (bands at 105 k-points) on 4 vCPUs (AMD EPYC), summing to 78 s.", "Together these used 9.3 vCPU-hours."]}}